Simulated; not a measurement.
{"formula": "Ta4NbB6", "space_group": "Cmmm", "property": "plasma frequency and Fermi velocity", "method": {"name": "r²SCAN", "program": "The DFT code and BoltzTraP2 26.3.1", "known_error": "In our tests on 28 metals, its plasma frequencies missed the measured ones by 13% in the median and were mostly too high, most of all in the magnets Fe and FeSn, at 1.7 and 2.6 times the measured."}, "notes": ["BoltzTraP2 interpolated the bands from 417 irreducible k-points. The sums over the Fermi surface are at 300 K, without spin–orbit coupling. The plasma frequency is Drude's, unscreened. All electrons are taken to have one mean free path λ, which isn't calculated. Correlations that make electrons heavier are left out."], "structure": {"cell": {"a": 3.144, "b": 22.674, "c": 3.294}, "sites": [["Ta", "4i", 0, 0.3855, 0], ["Ta", "4j", 0, 0.1944, 0.5], ["Nb", "2a", 0, 0, 0], ["B", "4i", 0, 0.2734, 0], ["B", "4j", 0, 0.0828, 0.5], ["B", "4j", 0, 0.4602, 0.5]], "relaxed_in": "r²SCAN", "starting_structure": "a calculated one, made by putting other elements into a structure from the Materials Project or the Crystallography Open Database and relaxing it with the learned potential PET-OMat"}, "values": {"plasma_frequency_eV": 5.1, "rms_fermi_velocity_1e5_m_per_s": 6.83, "resistivity_times_mean_free_path_1e-16_ohm_m2": 13.4, "lowest_plasma_frequency_eV": 4.79, "highest_plasma_frequency_eV": 5.37, "resistivity_times_mean_free_path_along_best_axis_1e-16_ohm_m2": 12.0, "resistivity_times_mean_free_path_along_worst_axis_1e-16_ohm_m2": 15.0}, "ground_state": {"method": "r²SCAN", "program": "dft", "energy_above_hull_meV_per_atom": 0, "magnetic_order": "none"}, "notes_on_the_results": {"notes": ["The plasma frequency is 5.37 eV along a, 5.12 along b and 4.79 along c, with a root mean square of 5.10. On their own k-mesh, these sums have 0.23 states per eV and atom at the Fermi level.", "The resistivity times λ is 12.0 × 10⁻¹⁶ Ω m² along a, 13.7 along b and 15.0 along c, with a harmonic mean of 13.4."]}, "run_times": {"this_property": ["r²SCAN single point with band energies, 3 runs (11 atoms, 560 k-points): from 8 s (bands at 128 k-points) to 17 s (bands at 320 k-points) on 16 vCPUs (AMD EPYC), summing to 41 s.", "BoltzTraP2, band interpolation and Boltzmann transport, 2 runs (11 atoms, 6 bands): 10 s (128 irreducible k-points) and 11 s (417 irreducible k-points) on 4 vCPUs (AMD EPYC).", "Together these used 12 vCPU-minutes."]}}